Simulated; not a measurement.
{"material": "amorphous Si₂₃As₁₇Te₆₀", "nominal_atomic_percent": {"As": 17.0, "Si": 23.0, "Te": 60.0}, "how_its_cells_were_made": "A learned potential (a NEP) cooled 6 melts of about 100 atoms (starting temperature 1200 K) at 0.7 K/ps, under 0.3 GPa, and another, PET-MAD, annealed them. VASP, in r²SCAN+rVV10 without spin, then relaxed each glass's atoms and volume at 0 K. The melts were cooled under a load, which was chosen to bring six trial glasses near their measured densities. So fast a quench leaves more disorder than a real glass has, and the composition may really crystallise or unmix.", "cells": 6, "density": {"method": "The volume that VASP's r²SCAN+rVV10 gave after the learned potential's quench.", "known_error": "It was about 4% under the measured density in 32 chalcogenide glasses and films.", "g_per_cm3": 4.67}, "thermal_conductivity": {"method": "Calculated by the harmonic theory of Allen and Feldman, in r²SCAN+rVV10 without spin, by our plane-wave PAW DFT code. That relaxed each cell's atoms again at its volume, to 0.003 eV/Å, and found its force constants by perturbation theory, at 300 eV and Γ. They were interpolated to 4×4×4 wavevectors, with the long-ranged forces of the Born charges. Those forces are left out in cells 2 and 4, and the levels there are smeared by 0.05 eV. A mode's diffusivity sums its couplings to the others by the heat flux, and we gave that sum's delta function a Gaussian's standard deviation of 0.32 to 0.36 meV, which is four spacings of the lower half of the modes. The modes have Bose–Einstein statistics, and the structure is frozen at every temperature. Anharmonicity, the long free paths of sound waves, any electrons' heat and a film's interfaces are left out.", "known_error": "It usually reads low, and it failed its check on changes. For about 35 chalcogenide glasses and films at room temperature, it gave a median of about 0.75 of the measured value, and 0.6 to 1.15 for eight in ten. Most bulk selenides read about 0.7, as did Ge₂Sb₂Te₅, the best-measured film, while one laboratory's films and two Te-rich glasses mostly read high. It followed the changes among bulk Ge–Ga–Se glasses, but among like tellurides it did worse than assuming none. Other temperatures are unchecked, and many such glasses soften or crystallise below 600 K.", "numerical_tests": "In tests on about ten chalcogenide cells, another k-point moved the value at 300 K by up to 4%, and the recommended 500 eV by about 1% at most. Leaving out the Born charges' forces lowered it by 2 to 6%. VASP's force constants, with our own sum, gave 7% more in one cell. Twice the atoms moved GeSe₂'s by −1 ± 3%.", "at_300_k_w_per_m_k": 0.117, "its_standard_error_over_the_cells": 0.003, "by_cell_at_300_k_w_per_m_k": {"1": 0.107, "2": 0.112, "3": 0.128, "4": 0.126, "5": 0.117, "6": 0.111}, "thermal_diffusivity_at_300_k_mm2_per_s": 0.103, "by_temperature_w_per_m_k": {"100 K": 0.108, "150 K": 0.113, "200 K": 0.115, "250 K": 0.116, "300 K": 0.117, "400 K": 0.118, "500 K": 0.118, "600 K": 0.118}, "notes_on_the_results": {"cautions": ["Cell 2: Its response to a field was very uneven, or off by over 10% by the program's estimate, so it was run again without the field.", "Cell 4: Its response to a field was very uneven, or off by over 10% by the program's estimate, so it was run again without the field."]}}, "minimum_thermal_conductivity": {"method": "Cahill and Pohl's formula, for comparison, with the speeds of sound from Voigt's averages of VASP's r²SCAN+rVV10 elastic constants. For those a learned potential proposed how the ions follow a strain.", "known_error": "It reads high. For about 35 chalcogenides, the value at 300 K was a median 1.3 times the measured one, and 1.1 to 2.1 for eight in ten. Such cells' Young's moduli average about 14% under the measured ones, so the speeds are probably a little low.", "longitudinal_and_transverse_speeds_km_per_s": [2.24, 1.24], "at_300_k_w_per_m_k": 0.25, "at_high_temperature_w_per_m_k": 0.25}, "thermodynamics": {"method": "Our harmonic sums over the same r²SCAN+rVV10 modes of our DFT code, at constant volume.", "known_error": "They weren't checked against measurements. They leave out anharmonicity, expansion, the glass transition and the configurational entropy.", "heat_capacity_j_per_g_k": {"100 K": 0.178, "150 K": 0.209, "200 K": 0.227, "250 K": 0.237, "300 K": 0.244, "400 K": 0.25, "500 K": 0.254, "600 K": 0.256}, "vibrational_entropy_at_300_k_j_per_k_and_mole_of_atoms": 42.1, "zero_point_energy_mev_per_atom": 28.5}, "vibrations": {"method": "Our sums over the same harmonic r²SCAN+rVV10 modes and Allen–Feldman diffusivities of our DFT code, with the cells pooled. A participation ratio is 1 where all atoms share a mode's energy equally.", "known_error": "They weren't checked against measurements. In four cells of various glasses, VASP's wavenumbers agreed within about 5 cm⁻¹ (root mean square). So small a cell describes the lowest band poorly, and overstates a localised mode's participation ratio.", "columns": ["per cent of the modes", "their mean diffusivity in mm²/s", "per cent of the conductivity at 300 K", "their mean participation ratio at Γ", "per cent of the infrared intensity at Γ, by the Born charges of cells 1, 3, 5 and 6"], "by_wavenumber_per_cm": {"0 to 50": [19.3, 0.272, 54.5, 0.35, 3.1], "50 to 100": [29.3, 0.121, 36.5, 0.36, 8.4], "100 to 150": [12.9, 0.032, 4.2, 0.17, 9.6], "150 to 200": [11.1, 0.008, 0.9, 0.07, 7.3], "200 to 250": [5.2, 0.004, 0.2, 0.04, 3.2], "250 to 300": [1.2, 0.006, 0.1, 0.03, 4.8], "300 to 350": [8.6, 0.021, 1.5, 0.06, 37.2], "350 to 400": [10.5, 0.024, 2.0, 0.07, 23.6], "400 to 450": [1.2, 0.006, 0.1, 0.03, 2.2], "450 to 500": [0.8, 0.0, 0.0, 0.02, 0.6], "500 to 550": [0.1, 0.0, 0.0, 0.03, 0.0]}}, "dielectric_response": {"method": "Perturbation theory in r²SCAN+rVV10 by our DFT code, on one shifted k-point, with the ions' part from the harmonic modes at Γ. One soft mode can dominate that part in a cell, so these are medians over cells 1, 3, 5 and 6.", "known_error": "These weren't checked against measurements, and defect levels in a quenched cell's gap can inflate them. In 99 chalcogenide cells the electronic constant was a median 6% above that of a method in VASP, and the static one 9%. In cells 3 and 6, the program warned that the k-points may be too few for this response.", "electronic_dielectric_constant": 11.0, "static_dielectric_constant": 16.4, "mean_born_charges_e": {"As": 0.32, "Si": 1.76, "Te": -0.76}}, "run_times": ["r²SCAN+rVV10 relaxation, perturbation theory with a field and Allen–Feldman sums in our DFT code, 6 runs (96 to 104 atoms): 938 to 3,071 s each on 16 vCPUs (AMD EPYC).", "r²SCAN+rVV10 relaxation, perturbation theory and Allen–Feldman sums in our DFT code, 2 runs (104 atoms): 2,597 to 2,643 s each on 16 vCPUs (AMD EPYC)."]}